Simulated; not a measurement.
{"formula": "C18H15Br2Sb", "space_group": "Fdd2", "property": "electric field gradients and quadrupole couplings", "method": {"name": "r²SCAN+rVV10", "program": "dft", "known_error": "In our tests on 74 crystals, 83 quadrupole couplings of various elements lay typically 10% from the measured ones, and within 25% four times in five, though small ones can be far off."}, "notes": ["The gradients are for atoms at rest. Vzz is the tensor's principal value of largest size. A coupling is the size of eQVzz/h, for the isotope's tabulated quadrupole moment Q (Stone, IAEA, INDC(NDS)-0833, 2021). A site's number counts its element's sites in the structure's order.", "Spin–orbit coupling is left out, which can move the gradients at and beside Sb. In our tests it moved some heavy elements' by next to nothing, and Bi's in Bi₂Se₃ by over half.", "Our tests had no ²H. Where water or a CH₃, NH₃ or NH₄ group turns, a measured coupling is an average, and can be far smaller.", "The remaining notes are on the crystal's structure and ground state.", "In a crystal of molecules, the gap in r²SCAN+rVV10 was typically 35 to 45% narrower than by G₀W₀ in our tests."], "values": {"sites": {"C1": {"Vzz_1e21_V_per_m2": -2.34, "asymmetry": 0.04}, "C2": {"Vzz_1e21_V_per_m2": 3.35, "asymmetry": 0.05}, "C3": {"Vzz_1e21_V_per_m2": 3.0, "asymmetry": 0.13}, "C4": {"Vzz_1e21_V_per_m2": 2.81, "asymmetry": 0.16}, "C5": {"Vzz_1e21_V_per_m2": 2.84, "asymmetry": 0.16}, "C6": {"Vzz_1e21_V_per_m2": -2.34, "asymmetry": 0.09}, "C7": {"Vzz_1e21_V_per_m2": 3.07, "asymmetry": 0.11}, "C8": {"Vzz_1e21_V_per_m2": 3.33, "asymmetry": 0.07}, "C9": {"Vzz_1e21_V_per_m2": 3.0, "asymmetry": 0.12}, "C10": {"Vzz_1e21_V_per_m2": 2.85, "asymmetry": 0.14}, "Sb": {"Vzz_1e21_V_per_m2": 37.1, "asymmetry": 0.1, "isotope": "121Sb", "quadrupole_coupling_size_MHz": 487, "highest_NQR_line_MHz": 146}, "H1": {"Vzz_1e21_V_per_m2": 2.92, "asymmetry": 0.08, "isotope": "2H", "quadrupole_coupling_size_MHz": 0.202, "highest_NQR_line_MHz": 0.155}, "H2": {"Vzz_1e21_V_per_m2": 2.86, "asymmetry": 0.07, "isotope": "2H", "quadrupole_coupling_size_MHz": 0.198, "highest_NQR_line_MHz": 0.152}, "H3": {"Vzz_1e21_V_per_m2": 2.87, "asymmetry": 0.08, "isotope": "2H", "quadrupole_coupling_size_MHz": 0.199, "highest_NQR_line_MHz": 0.153}, "H4": {"Vzz_1e21_V_per_m2": 2.86, "asymmetry": 0.06, "isotope": "2H", "quadrupole_coupling_size_MHz": 0.198, "highest_NQR_line_MHz": 0.151}, "H5": {"Vzz_1e21_V_per_m2": 2.83, "asymmetry": 0.07, "isotope": "2H", "quadrupole_coupling_size_MHz": 0.195, "highest_NQR_line_MHz": 0.15}, "H6": {"Vzz_1e21_V_per_m2": 2.92, "asymmetry": 0.06, "isotope": "2H", "quadrupole_coupling_size_MHz": 0.202, "highest_NQR_line_MHz": 0.154}, "H7": {"Vzz_1e21_V_per_m2": 2.87, "asymmetry": 0.06, "isotope": "2H", "quadrupole_coupling_size_MHz": 0.198, "highest_NQR_line_MHz": 0.152}, "H8": {"Vzz_1e21_V_per_m2": 2.85, "asymmetry": 0.08, "isotope": "2H", "quadrupole_coupling_size_MHz": 0.197, "highest_NQR_line_MHz": 0.152}, "Br": {"Vzz_1e21_V_per_m2": 35.3, "asymmetry": 0.02, "Vzz_axis": "towards a neighbouring Sb", "isotope": "79Br", "quadrupole_coupling_size_MHz": 263, "highest_NQR_line_MHz": 132}}}, "structure": {"cell": {"a": 9.699, "b": 24.256, "c": 14.284}, "sites": [["C", "8a", 0, 0, 0], ["C", "8a", 0, 0, 0.1931], ["C", "16b", 0.0023, 0.0497, 0.1449], ["C", "16b", 0.0003, 0.05, 0.0476], ["C", "16b", 0.0495, 0.1208, 0.796], ["C", "16b", 0.0728, 0.0663, 0.7696], ["C", "16b", 0.0813, 0.346, 0.8731], ["C", "16b", 0.1044, 0.4005, 0.8989], ["C", "16b", 0.0881, 0.1629, 0.7356], ["C", "16b", 0.1159, 0.3035, 0.9342], ["Sb", "8a", 0, 0, 0.8521], ["H", "8a", 0, 0, 0.2687], ["H", "16b", -0.001, 0.0892, 0.0109], ["H", "16b", 0.0002, 0.3692, 0.3618], ["H", "16b", 0.0039, 0.0886, 0.1822], ["H", "16b", 0.0373, 0.3361, 0.8054], ["H", "16b", 0.0793, 0.4336, 0.8511], ["H", "16b", 0.0707, 0.2055, 0.755], ["H", "16b", 0.0957, 0.261, 0.9148], ["Br", "16b", 0.0027, 0.2023, 0.107]], "relaxed_in": "r²SCAN+rVV10", "starting_structure": "a measured one from the Crystallography Open Database"}, "ground_state": {"method": "r²SCAN+rVV10", "program": "dft", "energy_above_hull_meV_per_atom": 197, "magnetic_order": "none"}, "notes_on_the_results": {"notes": ["Among the atoms of Br, Vzz lies along 4 different directions.", "By Löwdin's projections, Br's p orbital along the axis of Vzz holds 1.60 electrons, and the two across it 1.94 each on average. These counts move charge from anions to cations, so they compare only between sites with like neighbours, and to about 0.03 electron. In our tests such counts followed large changes of a gradient, but not always those of about 10%.", "The remaining notes are on the crystal's structure and ground state.", "Its volume ends 5% smaller than in the measured structure from which it began. The calculation leaves out thermal and zero-point expansion."]}, "run_times": {"this_property": ["r²SCAN+rVV10 single point with electric field gradients (72 atoms, 48 k-points): 31 s on 16 vCPUs (Intel Xeon).", "r²SCAN+rVV10 single point (72 atoms, 48 k-points): 65 s on 16 vCPUs (Intel Xeon).", "Together these used 26 vCPU-minutes."]}}